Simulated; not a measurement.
{"formula": "K3DyHo2O6", "space_group": "C2/m", "property": "relaxed structure and formation energy", "method": {"name": "r²SCAN", "program": "our DFT code", "known_error": "On compounds of trivalent lanthanides with 4f in the core in our tests, it missed measured volumes by 1.5% and five formation enthalpies by 0.1 eV per atom on average. Its competing phases and elements may have used any of our builds. Put on one zero, their energies agreed within 0.13 meV per atom in nine of ten, but about one magnetic run in fifty ended in another state."}, "notes": ["A learned potential took the relaxation's first steps, and DFT finished it. No distortion of lower symmetry was looked for, except any that an order of spins or orbitals brings, so the crystal may be unstable against one.", "The hull is built from a list of measured and predicted phases of these elements, in the same method. Most of those were relaxed by a learned potential and then loosely by DFT, which in a few left the potential's cell as it was.", "A label such as K1 counts that element's sites, in the structure's order.", "The formation energy is relative to bcc K, hcp Dy (taken without spin, though weak 5d moments would lower that metal by about 20 meV per atom in r²SCAN with 4f frozen), hcp Ho (taken without spin, though weak 5d moments would lower that metal by about 20 meV per atom in r²SCAN with 4f frozen) and O₂ molecules.", "Our list of phases has no other structure of this formula, so none was compared.", "Dy and Ho are calculated as trivalent, with their 4f electrons held in the core, so those moments and levels are left out. Their PAW files are pslibrary's, regenerated with an added f projector that was set by agreement with VASP.", "Holding 4f in the core leaves false steps in formation energy from one lanthanide to the next. In our tests against measurement, and relative to La₂O₃, the sesquioxides in plain r²SCAN are bound too weakly by 0.4 eV for each Pr, 0.25 for Nd and 0.1 for Sm, and too strongly by up to 0.1 for Tb to Er and 0.2 for Tm. Gd's and Lu's, with 4f in the valence, are 0.15 and 0.2 too weak on that scale. The steps are smaller in alloys. The energy above the hull mostly cancels these steps. A frozen 4f shell overstates the lanthanides' contraction. In our r²SCAN tests against measured cells, insulators' volumes were typically 2% too large with Pr or Nd and 1 to 2% too small with Dy to Tm, against 0.5% too large with Y, La or Lu.", "The gap in r²SCAN is usually too narrow, but the 4f levels that are left out, above all Pr's and Tb's, can really lie inside a wide gap, and make the real one narrower still."], "structure": {"cell": {"a": 5.954, "b": 10.312, "c": 6.5, "beta": 107.78}, "sites": [["K", "2a", 0, 0, 0], ["K", "4g", 0, 0.3332, 0], ["Dy", "2d", 0, 0.5, 0.5], ["Ho", "4h", 0, 0.1667, 0.5], ["O", "4i", 0.227, 0, 0.6857], ["O", "8j", 0.2293, 0.3326, 0.6856]], "relaxed_in": "r²SCAN", "before_relaxation": {"source": "a calculated one from the Alexandria database", "space_group": "C2/m", "cell": {"a": 6.012, "b": 10.413, "c": 6.57, "beta": 107.76}, "sites": [["K", "2a", 0, 0, 0], ["K", "4g", 0, 0.3331, 0], ["Dy", "2d", 0, 0.5, 0.5], ["Ho", "4h", 0, 0.1667, 0.5], ["O", "4i", 0.227, 0, 0.6849], ["O", "8j", 0.2289, 0.3327, 0.6848]]}}, "values": {"formation_energy_eV_per_atom": -3.052, "energy_above_hull_meV_per_atom": 0, "band_gap_eV": 4.52, "gap_is_direct": false, "least_direct_gap_eV": 4.65, "density_g_per_cm3": 6.17, "volume_Å3_per_atom": 15.84, "magnetic_order_without_4f_moments": "none", "dimensions_of_bonding": 3, "is_polar": false, "nearest_neighbours_Å": {"Ho–O": 2.29, "Dy–O": 2.3, "K–O": 2.77}, "neighbours": {"K1": "6 O (2 at 2.77 and 4 at 2.78 Å) [KO₆ octahedron, angles 76 to 104°]", "K2": "6 O (2 at 2.77 and 4 at 2.78 Å) [KO₆ octahedron, angles 76 to 104°]", "Dy": "6 O at 2.30 Å [DyO₆ octahedron, angles 83 to 97°]", "Ho": "6 O at 2.29 Å [HoO₆ octahedron, angles 83 to 97°]", "O1": "2 Ho at 2.29 Å, 1 Dy at 2.30 Å and 3 K (1 at 2.77 and 2 at 2.78 Å)", "O2": "2 Ho at 2.29 Å, 1 Dy at 2.30 Å and 3 K (1 at 2.77 and 2 at 2.78 Å)"}, "shortest_distances_of_other_pairs_Å": {"K–K": 3.44, "Ho–Ho": 3.44, "Dy–Ho": 3.44, "K–Ho": 3.68, "K–Dy": 3.68}, "lowest_mixture_of_other_formulas": [{"formula": "KHoO2", "space_group": "R-3m", "share_of_atoms": 0.667, "formation_energy_eV_per_atom": -3.06, "structure_is_from": "the Materials Project"}, {"formula": "KDyO2", "space_group": "R-3m", "share_of_atoms": 0.333, "formation_energy_eV_per_atom": -3.037, "structure_is_from": "the Materials Project"}], "energy_above_that_mixture_meV_per_atom": 0}, "notes_on_the_results": {"notes": ["Through its 6 O, Dy shares edges with 6 Ho. Through its 6 O, Ho shares edges with 3 Dy and 3 Ho. That count leaves out K.", "No moments survive from a start with parallel spins.", "The band gap is indirect, from Γ to the zone-boundary point k = (0, 1, 0). The least direct gap lies at a point near k = (0.51, 0.42, −0.5). Here k is in the reciprocal axes of the conventional cell."]}, "run_times": {"relaxation_and_ground_state": ["The learned potential PET-OMat, first guess at the structure, which DFT may not use (12 atoms): 9 s on 4 vCPUs (AMD EPYC).", "Our DFT code, r²SCAN single point, 2 runs (12 atoms): 14 s (48 k-points, spin-polarised) and 35 s (192 k-points) on 4 vCPUs (Intel Xeon).", "Our DFT code, r²SCAN relaxation (12 atoms, 48 k-points, 5 steps): 13 s on 4 vCPUs (Intel Xeon).", "Our DFT code, r²SCAN single point with band energies (12 atoms, 48 k-points, bands at 118 k-points): 10 s on 16 vCPUs (Intel Xeon).", "Our DFT code, r²SCAN single point with band energies, 2 runs (12 atoms, 48 k-points): 29 s (bands at 51 k-points) and 48 s (bands at 63 k-points) on 4 vCPUs (Intel Xeon).", "Together these used 13 vCPU-minutes."]}}